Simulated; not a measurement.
{"formula": "K2ZrSe3", "space_group": "Cmcm", "property": "refractive index and optical absorption", "method": {"name": "r²SCAN+rVV10 by independent particles, moved to HSE06's gap, without excitons, local fields, phonons or spin–orbit coupling", "program": "dft", "known_error": "In our tests on 54 crystals with direct gaps over 1.2 eV, it missed the refractive index measured below the gap by 3% on average, while Abbe numbers were about a quarter too high, and absorption near the edge was often only half the measured."}, "notes": ["The onsets share the error of HSE06's gap. In our tests on 150 semiconductors to which it gave 1 to 4 eV, HSE06 missed the measured gap by 0.3 eV on average, and was up to about 1 eV too narrow in ionic ones.", "Coordinates of k are in the reciprocal axes of the conventional cell.", "The remaining notes are on the crystal's structure and ground state.", "The gap in r²SCAN+rVV10 is typically 20 to 30% too narrow, by our tests."], "values": {"refractive_index_at_long_wavelengths": 2.25, "electronic_permittivity": 5.07, "refractive_index_at_589_nm": 2.66, "refractive_index_at_589_nm_by_polarisation": {"along a": 2.3, "along b": 2.39, "along c": 3.2}, "birefringence_at_long_wavelengths": 0.229, "birefringence_at_589_nm": 0.9, "abbe_number": null, "onset_of_direct_absorption_at_1_per_μm_eV": 2.01, "onset_above_band_gap_eV": 0.06, "onset_of_direct_absorption_at_10_per_μm_eV": 2.31, "direct_absorption_at_589_nm_per_μm": 2.6, "efficiency_of_an_ideal_solar_cell_0.5_μm_thick_by_direct_absorption_percent": 22.0}, "structure": {"cell": {"a": 12.277, "b": 8.726, "c": 7.121}, "sites": [["K", "8g", 0.1615, 0.1699, 0.25], ["Zr", "4c", 0, 0.5891, 0.25], ["Se", "4c", 0, 0.8705, 0.25], ["Se", "8e", 0.3521, 0, 0]], "relaxed_in": "r²SCAN+rVV10", "starting_structure": "a calculated one from the Alexandria database"}, "ground_state": {"method": "r²SCAN+rVV10", "program": "dft", "energy_above_hull_meV_per_atom": 29, "magnetic_order": "none"}, "notes_on_the_results": {"notes": ["Every transition is moved up by 0.46 eV, which makes the least direct gap 1.95 eV, as in HSE06. That is also its band gap.", "The transition across r²SCAN+rVV10's least direct gap, at the zone-boundary point k = (1, 0, 0), is weak: its Kane energy 2|p|²/m is 0.50 eV, as a mean over polarisations (0.00 along a, 0.00 along b and 1.5 along c). The first transition at that point whose mean Kane energy is 1 eV or more lies 0.51 eV higher.", "Some polarisation reaches 1 per μm at 1.96 eV, and at 3.34 eV all of them do, a spread of 1.38 eV. By axis, it is first reached at 2.63 eV along a, 3.34 eV along b and 1.96 eV along c.", "Up to 9 eV, the mean ε₂, smoothed by 0.1 eV, has peaks of 1.9 at 2.4 eV, 6.9 at 4.3 eV, 6.1 at 6.0 eV and 4.8 at 7.6 eV.", "Light of 589 nm lies above the direct gap, so the index there is the real part of a complex one, which we haven't tested and which can change fast with the wavelength. The mean index doesn't rise from 656 nm to 486, where it is 2.50 and 2.47, so it has no Abbe number.", "Sunlight (AM1.5G) offers 15.8 mA/cm² above the band gap of 1.95 eV, of which a film 500 nm thick on a mirror, with no reflection at its front, absorbs 14.5. With only the radiative loss of a perfect absorber with that gap, a film's efficiency would be 22.0%.", "The remaining notes are on the crystal's structure and ground state.", "The crystal lies 29 meV per atom above another structure of this formula, one built by analogy with a form of Na₂ZrSe₃, in space group C2/m."]}, "run_times": {"this_property": ["HSE06 single point with band energies (12 atoms, 36 k-points, bands at 2 k-points): 79 s on 16 vCPUs (Intel Xeon).", "r²SCAN+rVV10 single point with independent-particle optics (12 atoms, 48 k-points, 12-point k-mesh for the optics, 155 bands, k·p interpolation between the k-points): 2.2 min on 4 vCPUs (Intel Xeon).", "r²SCAN+rVV10 single point with independent-particle optics (12 atoms, 48 k-points, 1 k-point for the optics, 30 empty bands): 40 s on 4 vCPUs (Intel Xeon).", "Together these used 33 vCPU-minutes."]}}